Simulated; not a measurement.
{"formula": "Cr3Si", "space_group": "Pm-3n", "property": "relaxed structure and ground state", "method": {"name": "PBEsol", "program": "VASP 6.6.1", "in_general": "The crystal is relaxed with density functional theory in VASP, a plane-wave PAW code, using PBEsol, a GGA functional, with spin. DFT starts from a learned potential's guess (PET-MAD or PET-OMat) where that lies near the starting structure, and from the starting structure too where the guess goes far. A few collinear magnetic orders are tried wherever a moment survives, and the relaxation keeps the starting symmetry unless such an order lowers it. All this is at 0 K, for perfectly ordered crystals, without zero-point energy, spin–orbit coupling, a Hubbard U or long-range dispersion forces. VASP gives the energies, forces and stresses, and our own optimiser moves the atoms and the cell, with the stress corrected for the finite cutoff."}, "structure": {"cell": {"a": 4.467}, "sites": [["Cr", "6c", 0.25, 0, 0.5], ["Si", "2a", 0, 0, 0]], "relaxed_in": "PBEsol", "starting_structure": "a measured one from the Crystallography Open Database", "before_relaxation": {"space_group": "Pm-3n", "cell": {"a": 4.555}, "sites": [["Cr", "6c", 0.25, 0, 0.5], ["Si", "2a", 0, 0, 0]]}}, "values": {"volume_Å3_per_atom": 11.14, "density_g_per_cm3": 6.86, "formation_energy_eV_per_atom": -0.401, "band_gap_eV": 0.0, "magnetic_order": "none"}, "measured": ["Measured at an unlisted temperature: a = 4.555 Å (Arkiv foer Kemi, Mineralogi och Geologi, A 11, 1, 1933; COD 1010032). Cells that old were often given in kX units, and so may be 0.2% too short. The relaxed volume is 5.7% smaller."], "notes_on_the_results": {"notes": ["Relaxed Cr₃Si: space group Pm-3n, 8 atoms in the primitive cell, 11.14 Å³ per atom, 6.86 g/cm³", "Neighbours: Cr has 10 Cr (2 at 2.23 and 8 at 2.74 Å) and 4 Si at 2.50 Å. Si has 12 Cr at 2.50 Å [icosahedron]. The shortest Si–Si distance is 3.87 Å.", "Formation energy: −0.401 eV per atom, from bcc Cr (space group Im-3m) and Si (space group Fd-3m).", "Magnetism: no moments. No lower state came from starting with parallel or opposed spins.", "Band gap (PBEsol): none, so it is a metal. The density of states at the Fermi level, averaged over about 0.1 eV, is 0.66 per eV per atom."]}, "run_times": {"this_calculation": ["VASP, PBEsol single point, 9 runs (8 atoms): from 16 s (256 k-points, light settings) to 87 s (256 k-points, spin-polarised, light settings) on 16 vCPUs, summing to 5.5 min.", "VASP, PBEsol single point, 7 runs (16 atoms, 128 k-points, spin-polarised, light settings): 95 s to 4.2 min each on 32 vCPUs, summing to 16 min.", "The learned potential PET-OMat, finite-difference Hessian to precondition DFT's relaxation (8 atoms): 7 s on 4 vCPUs (AMD EPYC).", "VASP, PBEsol relaxation (8 atoms, 256 k-points, 3 steps): 41 s on 16 vCPUs (Intel Xeon).", "VASP, PBEsol single point with band energies (8 atoms, 500 k-points, bands at 68 k-points): 41 s on 16 vCPUs (AMD EPYC).", "Together these used 11 vCPU-hours."]}}